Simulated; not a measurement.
{"material": "amorphous SiO₂/largely crystalline HfO₂ with an oxide layer of Pb", "family": "dipole layers between amorphous silica and largely crystalline hafnia", "design": {"dopant": "Pb", "codopant": null, "share": 50}, "added_cations_1e14_per_cm2": {"Pb": 7.26}, "method": "Learned potentials made this structure. NEP89 quenched the two films, and PET-MAD relaxed them, and then, with every mass set to 25 u, melted the middle of the stack at 5000 K, held it at 3200 K for 4.5 ps, cooled it to 1400 K in 9 ps and then to 100 K, and relaxed it. r²SCAN at 500 eV (PAW, Γ point, dipole correction) then relaxed it for up to 12 steps, towards 0.12 eV/Å. Atoms tagged 0 stayed where the potentials put them, and those tagged 2 moved as one body. The undoped stacks' and crystalline oxides' values were calculated beforehand in the DFT code, with the same PAW files. A threshold shift is the vacuum step of a blank, which is the same stack with a layer of HfO₂, less this stack's.", "check_against_measurements": "This method missed its check: for six elements, differences between mean shifts were 0.32 V off, where 0.25 was allowed and predicting no change gives 0.44. That supports a large change's direction, and not its size. The other quantities are unchecked. No measured shift was compared for Pb.", "limits": "There is no silicon channel, gate metal or fixed charge, and the layer was put at the interface by hand. The potentials have no explicit long-range electrostatics. PET-MAD's energies favour large dipoles more than r²SCAN's do, so it probably exaggerates differences between layers. The slab's free faces can set its gap. The melt's height is fixed by an assumed volume for each oxide, which the added thickness mostly repeats.", "note": "This is one small glass. Its step scatters from glass to glass by 0.6 to 1.2 V, depending on the layer, so only the mean of many is a prediction. A state's shares are as the DFT code divides it among the atoms, and another division would give other shares.", "zero_of_the_shifts": "The blank only adds HfO₂ to HfO₂, which should shift nothing, yet its vacuum step lies 0.26 ± 0.05 V from that of the stack with no layer, for an unknown cause. So the zero of these shifts is unsure by about that much, and those from the blank were mostly more negative than the measured ones.", "threshold_shift_of_all_cells_V": {"mean": -0.876, "standard_error": 0.071, "cells": 128, "mean_from_the_stack_with_no_layer": -0.611}, "r2SCAN": {"vacuum_step_hafnia_less_silica_eV": -0.459, "slab_gap_eV": 3.273, "highest_filled_state_shares": {"O": 0.95, "Si": 0.0, "Hf": 0.04, "Pb": 0.0}, "lowest_empty_state_shares": {"O": 0.35, "Si": 0.0, "Hf": 0.03, "Pb": 0.61}, "threshold_shift_V": -0.557, "largest_force_left_eV_per_angstrom": 0.281, "dopants": {"Pb": {"effective_coordination_number": 3.18, "oxygen_bond_angstrom": 2.3, "share_of_its_oxygens_on_Si": 0.24, "share_of_its_oxygens_on_Hf": 0.76}}, "Si_O_Si_bridges": 46, "oxygens_on_one_Si": 4, "O_O_bonds": 0}, "structure_from_the_learned_potentials": {"cell_angstrom": [10.5, 10.5, 30.0], "elements": "O Si O O O Si Si Si Si O O Si O O O O Si O O O O O O Si O Si O O O O O Si O O O O Si O O Si O O Si O Si Si O O O Si Si Si Si O Si Si O Si O O O Si Si O O O O O O O O O O Hf O O O Hf Hf Hf O O O Hf O O O O Hf Hf Hf Hf O Hf Hf O O O O O Hf Hf O O O Hf Hf Hf O O O O O O O Hf O O O O O O O Hf O O Hf Hf Hf O O Hf O O O O Hf O O O O O O Hf Pb Pb Pb O O Pb Pb O O O O Pb Pb O O Pb", "tags": "1001110111111100000110001101011101111010101110000101000111010000011100012222111221212111111121221122212122212222111211122112121221112211221122121111111111111111", "positions_angstrom": [[2.979, 1.236, 12.228], [4.524, 10.298, 5.999], [1.972, 4.996, 6.545], [3.28, 10.358, 10.084], [0.495, 1.343, 11.131], [1.786, 2.169, 11.593], [3.104, 3.962, 7.115], [7.874, 6.81, 11.278], [6.028, 9.44, 11.096], [2.195, 9.346, 12.416], [8.179, 6.308, 12.774], [0.706, 8.684, 12.227], [0.558, 7.792, 13.537], [7.443, 2.995, 10.483], [4.598, 0.019, 7.637], [3.506, 0.895, 5.335], [0.924, 6.164, 7.01], [7.426, 4.479, 6.392], [9.435, 8.549, 8.709], [5.824, 5.263, 13.005], [6.494, 0.498, 11.085], [1.912, 10.171, 6.94], [0.801, 6.593, 8.579], [9.848, 1.529, 6.343], [5.19, 3.169, 17.062], [7.113, 5.772, 13.879], [3.828, 8.836, 5.774], [8.562, 1.463, 12.264], [4.62, 3.964, 6.448], [1.353, 3.288, 12.691], [4.755, 3.952, 10.862], [10.364, 7.508, 9.563], [3.237, 8.404, 8.293], [6.143, 2.616, 12.687], [3.799, 3.752, 13.307], [2.016, 5.458, 14.155], [3.325, 10.239, 11.709], [7.57, 10.186, 7.592], [8.887, 3.093, 17.122], [2.565, 8.672, 6.819], [7.125, 8.283, 11.416], [9.697, 3.078, 6.75], [7.134, 1.892, 11.609], [4.745, 9.533, 12.135], [5.157, 3.908, 12.449], [2.15, 1.126, 6.218], [9.974, 0.565, 7.656], [9.91, 5.659, 6.626], [6.497, 2.114, 6.979], [3.276, 4.224, 10.19], [7.138, 0.727, 6.408], [9.613, 0.568, 11.391], [8.919, 4.444, 7.098], [8.658, 4.427, 8.716], [4.135, 9.626, 8.922], [7.311, 4.357, 9.62], [5.468, 9.051, 9.633], [2.393, 4.541, 12.921], [6.092, 4.233, 8.594], [0.832, 8.171, 10.676], [2.488, 2.455, 7.114], [8.942, 10.105, 8.474], [6.124, 3.7, 7.051], [1.508, 7.546, 6.336], [8.492, 1.073, 5.564], [7.006, 5.686, 10.491], [8.899, 0.224, 9.977], [9.266, 6.764, 10.48], [3.309, 4.565, 8.58], [6.03, 0.002, 5.463], [0.724, 1.404, 5.486], [2.385, 2.869, 10.265], [3.572, 2.7, 22.847], [5.322, 3.816, 23.128], [0.076, 5.227, 22.646], [5.316, 5.187, 24.597], [5.276, 6.627, 20.715], [7.036, 0.261, 20.501], [7.082, 5.495, 20.595], [7.075, 1.234, 24.237], [7.073, 10.477, 22.656], [8.805, 1.352, 20.698], [1.821, 10.437, 24.609], [5.388, 2.876, 19.273], [7.07, 7.951, 22.838], [5.288, 9.353, 20.983], [1.78, 9.332, 20.88], [0.104, 1.727, 18.99], [1.82, 8.049, 19.101], [3.565, 0.178, 20.496], [0.055, 5.559, 20.537], [1.796, 2.859, 19.31], [3.561, 5.227, 22.646], [8.8, 2.829, 19.227], [8.826, 3.815, 23.131], [8.819, 5.19, 24.598], [1.872, 1.37, 20.737], [5.332, 4.081, 20.986], [8.828, 10.438, 24.607], [5.323, 10.438, 24.611], [5.32, 9.068, 23.138], [3.551, 5.542, 20.568], [3.569, 10.476, 22.654], [3.584, 9.338, 18.978], [0.075, 2.7, 22.848], [3.566, 6.478, 24.231], [1.823, 3.818, 23.134], [0.088, 0.274, 20.502], [0.074, 10.478, 22.65], [0.069, 7.952, 22.841], [5.326, 2.38, 24.657], [1.815, 7.631, 24.661], [8.844, 4.086, 20.93], [3.514, 6.794, 18.842], [5.276, 1.373, 20.677], [3.574, 1.231, 24.237], [7.041, 4.204, 19.039], [8.833, 6.64, 20.865], [2.003, 3.262, 17.126], [1.825, 2.38, 24.665], [5.32, 7.628, 24.659], [1.824, 6.643, 20.694], [7.061, 1.685, 18.906], [7.068, 6.481, 24.227], [0.026, 9.484, 18.884], [7.065, 5.226, 22.642], [5.291, 8.076, 19.222], [8.821, 9.068, 23.134], [0.075, 1.229, 24.238], [1.808, 4.093, 20.96], [1.57, 8.027, 16.97], [8.804, 8.11, 19.351], [7.077, 2.701, 22.844], [8.816, 7.63, 24.658], [7.137, 6.906, 19.122], [10.493, 6.948, 18.999], [1.818, 9.068, 23.135], [3.568, 7.951, 22.847], [5.551, 7.653, 17.213], [3.619, 4.184, 19.058], [1.819, 5.188, 24.608], [8.824, 2.381, 24.664], [8.855, 9.362, 20.964], [0.069, 6.482, 24.231], [2.448, 7.589, 14.655], [7.234, 2.604, 15.742], [10.413, 9.4, 16.568], [8.617, 8.123, 17.112], [3.546, 1.63, 18.816], [0.092, 4.466, 16.636], [7.388, 6.024, 16.999], [7.004, 9.405, 19.032], [2.616, 5.192, 11.384], [7.689, 4.549, 14.764], [6.719, 6.987, 14.863], [6.733, 8.959, 15.985], [3.724, 5.146, 17.011], [9.972, 9.754, 12.247], [0.111, 4.248, 18.947], [3.515, 1.696, 16.568]]}, "structure_after_r2SCAN": {"cell_angstrom": [10.5, 10.5, 30.0], "elements": "O Si O O O Si Si Si Si O O Si O O O O Si O O O O O O Si O Si O O O O O Si O O O O Si O O Si O O Si O Si Si O O O Si Si Si Si O Si Si O Si O O O Si Si O O O O O O O O O O Hf O O O Hf Hf Hf O O O Hf O O O O Hf Hf Hf Hf O Hf Hf O O O O O Hf Hf O O O Hf Hf Hf O O O O O O O Hf O O O O O O O Hf O O Hf Hf Hf O O Hf O O O O Hf O O O O O O Hf Pb Pb Pb O O Pb Pb O O O O Pb Pb O O Pb", "tags": "1001110111111100000110001101011101111010101110000101000111010000011100012222111221212111111121221122212122212222111211122112121221112211221122121111111111111111", "positions_angstrom": [[2.982, 1.22, 12.21], [4.524, 10.298, 5.999], [1.972, 4.996, 6.545], [3.292, 10.355, 10.085], [0.481, 1.277, 11.129], [1.772, 2.116, 11.552], [3.104, 3.962, 7.115], [7.899, 6.809, 11.279], [6.034, 9.406, 11.045], [2.207, 9.331, 12.42], [8.189, 6.303, 12.779], [0.725, 8.66, 12.219], [0.534, 7.72, 13.478], [7.462, 3.014, 10.501], [4.598, 0.019, 7.637], [3.506, 0.895, 5.335], [0.924, 6.164, 7.01], [7.426, 4.479, 6.392], [9.435, 8.549, 8.709], [5.942, 5.063, 12.822], [6.492, 0.463, 10.908], [1.912, 10.171, 6.94], [0.801, 6.593, 8.579], [9.848, 1.529, 6.343], [4.378, 2.418, 16.697], [7.09, 5.688, 13.808], [3.828, 8.836, 5.774], [8.508, 1.385, 12.246], [4.62, 3.964, 6.448], [1.332, 3.238, 12.636], [4.712, 3.834, 10.788], [10.375, 7.516, 9.566], [3.237, 8.404, 8.293], [6.032, 2.436, 12.594], [3.778, 3.744, 13.267], [1.912, 5.375, 14.096], [3.339, 10.216, 11.713], [7.57, 10.186, 7.592], [8.25, 2.535, 16.772], [2.565, 8.672, 6.819], [7.152, 8.281, 11.387], [9.697, 3.078, 6.75], [7.11, 1.825, 11.533], [4.778, 9.538, 12.11], [5.119, 3.781, 12.362], [2.15, 1.126, 6.218], [9.974, 0.565, 7.656], [9.91, 5.659, 6.626], [6.497, 2.114, 6.979], [3.235, 4.169, 10.16], [7.138, 0.727, 6.408], [9.599, 0.514, 11.397], [8.919, 4.444, 7.098], [8.658, 4.427, 8.716], [4.135, 9.626, 8.922], [7.312, 4.366, 9.619], [5.445, 8.972, 9.604], [2.352, 4.504, 12.863], [6.092, 4.233, 8.594], [0.857, 8.2, 10.647], [2.488, 2.455, 7.114], [8.942, 10.105, 8.474], [6.124, 3.7, 7.051], [1.508, 7.546, 6.336], [8.492, 1.073, 5.564], [7.028, 5.715, 10.454], [8.901, 0.216, 9.966], [9.302, 6.762, 10.498], [3.309, 4.565, 8.58], [6.03, 0.002, 5.463], [0.724, 1.404, 5.486], [2.335, 2.816, 10.205], [2.861, 2.13, 22.439], [4.611, 3.246, 22.72], [-0.636, 4.656, 22.238], [4.604, 4.617, 24.189], [4.606, 6.06, 20.339], [6.358, -0.312, 20.102], [6.362, 4.905, 20.155], [6.364, 0.663, 23.83], [6.362, 9.907, 22.248], [8.102, 0.779, 20.326], [1.11, 9.867, 24.202], [4.676, 2.274, 18.874], [6.358, 7.38, 22.431], [4.599, 8.787, 20.574], [1.078, 8.754, 20.512], [-0.616, 1.117, 18.594], [1.139, 7.474, 18.77], [2.842, -0.365, 20.126], [-0.638, 4.97, 20.138], [1.064, 2.268, 18.927], [2.849, 4.657, 22.239], [8.102, 2.243, 18.854], [8.114, 3.245, 22.723], [8.108, 4.62, 24.19], [1.136, 0.799, 20.367], [4.622, 3.508, 20.572], [8.116, 9.868, 24.2], [4.611, 9.868, 24.203], [4.608, 8.498, 22.73], [2.87, 4.965, 20.163], [2.858, 9.906, 22.246], [2.859, 8.806, 18.614], [-0.637, 2.13, 22.441], [2.854, 5.908, 23.824], [1.112, 3.248, 22.727], [-0.628, -0.324, 20.107], [-0.637, 9.908, 22.242], [-0.643, 7.382, 22.434], [4.615, 1.81, 24.25], [1.104, 7.061, 24.254], [8.13, 3.507, 20.526], [2.863, 6.25, 18.484], [4.588, 0.795, 20.283], [2.862, 0.661, 23.83], [6.316, 3.596, 18.609], [8.097, 6.04, 20.385], [1.3, 2.571, 16.718], [1.114, 1.81, 24.257], [4.609, 7.058, 24.252], [1.131, 6.059, 20.319], [6.374, 1.086, 18.495], [6.356, 5.911, 23.819], [-0.633, 8.878, 18.505], [6.354, 4.656, 22.234], [4.544, 7.555, 18.887], [8.109, 8.498, 22.726], [-0.637, 0.659, 23.83], [1.086, 3.518, 20.564], [0.984, 7.514, 16.638], [8.124, 7.494, 18.896], [6.365, 2.131, 22.436], [8.104, 7.06, 24.251], [6.382, 6.297, 18.587], [9.84, 6.341, 18.587], [1.107, 8.498, 22.727], [2.857, 7.381, 22.44], [4.757, 7.528, 16.802], [2.883, 3.576, 18.682], [1.108, 4.618, 24.2], [8.112, 1.811, 24.257], [8.14, 8.771, 20.539], [-0.643, 5.912, 23.824], [2.342, 7.468, 14.791], [6.553, 2.355, 15.46], [9.799, 8.817, 16.15], [8.016, 7.588, 16.788], [2.81, 1.026, 18.482], [-0.716, 4.032, 16.251], [5.833, 5.572, 16.514], [6.33, 8.844, 18.602], [2.591, 5.151, 11.336], [7.61, 4.496, 14.781], [6.375, 6.858, 14.652], [6.323, 8.829, 16.043], [2.843, 4.261, 16.521], [9.956, 9.703, 12.247], [-0.588, 3.654, 18.564], [2.754, 0.873, 16.272]]}, "run_times": ["melt and quench of 2 cells with the learned potential PET-MAD, 64 runs (160 atoms): 1,930 to 5,071 s each on 4 vCPUs (AMD EPYC, Intel Xeon).", "r²SCAN relaxation, 128 runs (160 atoms): 90 to 915 s each on 16 vCPUs (AMD EPYC, Intel Xeon).", "HSE06 single point, 4 runs (160 atoms): 415 to 471 s each on 16 vCPUs (AMD EPYC)."]}